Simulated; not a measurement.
{"formula": "La2ZnO4", "space_group": "Pnma", "property": "large polarons", "method": {"name": "r²SCAN, by Fröhlich's model and Feynman's solution of it, from the band masses, the Born charges and the vibrations at Γ", "program": "dft", "known_error": "In our tests on six simple semiconductors and halides, the electrons' coupling lay within 20% of the value that follows from measurements in five (listed by Devreese, arXiv:cond-mat/0004497) and was half of it in CuCl (whose measured phonon we took from memory), and holes, edges of d or f bands and compounds of Pb, Bi or Po weren't tested."}, "notes": ["Masses are in electron masses, at the polar phonons' energy from each band edge, and α is the Fröhlich coupling. The model leaves out short-range forces, which can trap a carrier whatever its α.", "Here k is in the reciprocal vectors of the cell that is given.", "The remaining notes are on the crystal's structure and ground state.", "The gap in r²SCAN is typically 20 to 30% too narrow, by our tests."], "values": {"electron_frohlich_coupling": 2.29, "electron_polaron_binding_meV": 138, "electron_polaron_mass_m_e": 0.96, "hole_frohlich_coupling": 4.55, "hole_polaron_binding_meV": 282, "hole_polaron_mass_m_e": 8.9, "mean_longitudinal_polar_phonon_meV": 58}, "structure": {"cell": {"a": 11.389, "b": 3.835, "c": 11.044}, "sites": [["La", "4c", 0.0972, 0.25, 0.1935], ["La", "4c", 0.113, 0.25, 0.5931], ["Zn", "4c", 0.1896, 0.25, 0.8838], ["O", "4c", 0.0177, 0.25, 0.3932], ["O", "4c", 0.0339, 0.25, 0.8268], ["O", "4c", 0.2535, 0.25, 0.0368], ["O", "4c", 0.2799, 0.25, 0.7403]], "relaxed_in": "r²SCAN", "starting_structure": "a calculated one from the Materials Project"}, "ground_state": {"method": "r²SCAN", "program": "dft", "energy_above_hull_meV_per_atom": 37, "magnetic_order": "none"}, "notes_on_the_results": {"notes": ["ε∞ is 3.88 and ε₀ is 14.7, and 1/ε∞ − 1/ε₀, as a mean over directions, is 0.190. The longitudinal polar modes that screen most lie between 46 and 79 meV.", "Electrons, at Γ: the conductivity mass is 0.61, and α uses ⟨√m⟩² = 0.61. Summed over the polar modes, α is 2.29, and with a mean phonon of 58 meV the length √(ħ/2mω) is 10.3 Å. The polaron is bound by 138 meV, and its mass is 0.96.", "Holes, at a point near k = (0, 0.25, 0): the conductivity mass is 2.3, and α uses ⟨√m⟩² = 2.4. Summed over the polar modes, α is 4.55, and with a mean phonon of 58 meV the length √(ħ/2mω) is 5.2 Å. The polaron is bound by 282 meV, and its mass is 8.9. So heavy a carrier, with so short a length, may really be a small polaron, which this model doesn't describe. At 0.42 Å⁻¹ from this edge the band is still within 0.04 eV of it, where even the heaviest fitted mass would put it 0.18 eV away. So these carriers are heavier along that way than the model takes them to be, and their values are rough. Another valley at the zone-boundary point k = (0, 0.5, 0.5), 0.06 eV further from the gap, is left out."]}, "run_times": {"this_property": ["r²SCAN DFPT Γ-point phonons, permittivity and Born charges with their ground state (28 atoms, 20 k-points, further k-points of its own for the field's response): 87 s on 16 vCPUs (AMD EPYC).", "r²SCAN single point with band energies, 4 runs (28 atoms, 20 k-points): from 9 s (bands at 13 k-points) to 38 s (bands at 99 k-points) on 16 vCPUs (AMD EPYC), summing to 81 s.", "r²SCAN single point with band energies, 2 runs (28 atoms, 20 k-points): 18 s (bands at 6 k-points) and 25 s (bands at 1 k-point) on 4 vCPUs (AMD EPYC).", "Together these used 48 vCPU-minutes."]}}